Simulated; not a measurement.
{"formula": "Sc4Sb3P", "space_group": "Cmmm", "property": "band gap", "method": {"name": "HSE06, without phonons or spin–orbit coupling, but for the values that name the coupling", "program": "dft", "known_error": "In our tests HSE06 closed several narrow gaps, of up to 0.3 eV, and an optical one of 0.75 eV. A zero can also be false where the real crystal has a lower symmetry."}, "values": {"band_gap_eV": 0.0, "band_gap_with_spin_orbit_eV": 0.0}, "structure": {"cell": {"a": 8.174, "b": 11.495, "c": 4.038}, "sites": [["Sc", "4g", 0.2307, 0, 0], ["Sc", "4j", 0, 0.2391, 0.5], ["Sb", "2c", 0.5, 0, 0.5], ["Sb", "4e", 0.25, 0.25, 0], ["P", "2d", 0, 0, 0.5]], "relaxed_in": "r²SCAN", "starting_structure": "a calculated one from the Alexandria database"}, "ground_state": {"method": "r²SCAN", "program": "dft", "energy_above_hull_meV_per_atom": 48, "band_gap_eV": 0.0, "band_gap_with_spin_orbit_eV": 0.0, "magnetic_order": "none"}, "notes_on_the_results": {"notes": ["When HSE06 is made self-consistent with spin–orbit coupling, there is still no gap."]}, "run_times": {"this_property": ["HSE06 single point with band energies (8 atoms, 105 k-points, bands at 4 k-points): 21 s on 16 vCPUs (AMD EPYC).", "r²SCAN+SOC single point with band energies (8 atoms, 128 k-points, with a search for the band edges over many further k-points): 10 s on 16 vCPUs (AMD EPYC).", "HSE06+SOC single point with band energies (8 atoms, 105 k-points, bands at 2 k-points): 2.1 min on 32 vCPUs (AMD EPYC).", "Together these used 77 vCPU-minutes."]}}